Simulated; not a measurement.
{"formula": "Mn2NiPtSb2", "space_group": "R3m", "property": "magnetic ground state among collinear orders", "method": {"name": "r²SCAN", "program": "dft", "known_error": "On metals of V to Ni other than oxides and halides in our tests, it told rightly whether a magnet has a net moment or is an antiferromagnet in 82 of 96, made strong magnets' net moments 14% too large on average, and gave moments to 13 of 22 that have no magnetic order. Its competing phases and elements may have used any of our builds. Put on one zero, their energies agreed within 0.13 meV per atom in nine of ten, but about one magnetic run in fifty ended in another state."}, "notes": ["The moments are spins alone, and a site's is that within a sphere whose radius is about 0.4 of its atom's shortest bond.", "A label such as Mn1 counts that element's sites, in the structure's order.", "The values with spin–orbit coupling rest on a further run, with no atom moved and the spins started along c. All the others leave it out.", "The polarisation is averaged over about 0.1 eV.", "Moments that are too large can reverse the polarisation's sign, as they do in iron.", "In our tests r²SCAN made most magnetic metals' net moments too large, a few by over half. A weak moment can be several times too large, and even a large one may not be real.", "r²SCAN's large moments on Mn made several metals' volumes over 5% too large in our tests."], "caution": "Some of these results are doubtful; see the notes after them.", "structure": {"cell": {"a": 4.27, "c": 21.103}, "sites": [["Mn", "3a", 0, 0, 0], ["Mn", "3a", 0, 0, 0.4919], ["Ni", "3a", 0, 0, 0.1198], ["Pt", "3a", 0, 0, 0.6207], ["Sb", "3a", 0, 0, 0.2395], ["Sb", "3a", 0, 0, 0.7492]], "relaxed_in": "r²SCAN", "starting_structure": "a calculated one from the Materials Project"}, "values": {"magnetic_order": "ferromagnetic", "kind_of_order_is_decided_in_this_method": true, "net_moment_μB_per_formula_unit": 8.24, "magnetisation_T": 0.86, "site_moments_μB": {"Mn1": 3.97, "Mn2": 3.99, "Ni": 0.21, "Pt": 0.07, "Sb1": -0.07, "Sb2": -0.05}, "spin_polarisation_at_fermi_level_percent": 44, "with_spin_orbit": {"sizes_of_spin_moments_μB": {"Mn": 3.97, "Ni": 0.21}, "net_spin_moment_μB_per_formula_unit": 8.23}, "without_it_on_the_same_k_points": {"sizes_of_spin_moments_μB": {"Mn": 3.98, "Ni": 0.21}, "net_spin_moment_μB_per_formula_unit": 8.22}, "list_of_orders": [{"order": "parallel spins", "energy_meV_per_magnetic_atom": 0}, {"order": "spins opposed in none of the Mn1–Mn2 pairs at 4.16 Å and all at 4.44 Å", "energy_meV_per_magnetic_atom": 70}, {"order": "spins opposed in all of the Mn1–Mn2 pairs at 4.16 Å and none at 4.44 Å", "energy_meV_per_magnetic_atom": 72}, {"order": "spins opposed in half of the Mn1–Mn2 pairs at 4.16 Å and half at 4.44 Å", "energy_meV_per_magnetic_atom": 105}]}, "ground_state": {"method": "r²SCAN", "program": "dft", "energy_above_hull_meV_per_atom": 11}, "notes_on_the_results": {"notes": ["By their coarse meshes of k-points, the list's energies can be several meV off.", "This is the lowest state found from nine collinear starts. The list's distances and energies, per Mn, are from rougher runs with fewer k-points, on the structure relaxed from parallel spins. With the two compared states relaxed and with the full k-points, the best other state of short period (spins opposed in 2/3 of the pairs at 4.16 Å and 2/3 at 4.44 Å) lies 131 meV per Mn higher. An order that turns over less often, as with two layers up and two down, or unevenly, as with one spin in four, lies closer to parallel spins, at +59 meV per Mn with the full k-points, but isn't counted as the best other state. At least one more order whose period is longer than the shortest in its direction lies closer too, and isn't counted either. The list leaves out further states, from +140 up."]}}